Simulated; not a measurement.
{"material": "amorphous Be₁O₀.₆₁N₀.₂₆ on monolayer WSe₂", "family": "amorphous insulators on monolayer channels", "design": {"channel": "WSe2", "host": "Be", "guest": null, "share": 0.1, "nitrogen": 0.3}, "what": "one periodic stack of amorphous Be₁O₀.₆₁N₀.₂₆ and monolayer WSe₂, with two interfaces", "formula": "Be103W12H8N28O65Se24", "method": "A stack is periodic, with one perfect trigonal prismatic sheet of 12 formula units between the two faces of a film of the insulator. The film was melted and quenched alone by the learned potential PET-MAD, with every mass set to 25 u, and four hydrogens on each face, which extra anions balance (two H₂O in an oxide). Restraints kept it within 21 Å, the anions apart, and each hydrogen on an anion near its face. That potential, with D3's dispersion, laid the sheet on the film and set the stack's height. Then r²SCAN+rVV10 relaxed its atoms for up to about eight steps at Γ, and r²SCAN at one other k-point lined up the sheet and the film's middle by the potentials at their atoms. The insulator's edges are medians over 6 cells of the glass alone, which PET-MAD quenched and r²SCAN relaxed. They are from PBE0 with 1/ε∞ of exact exchange, in one snapshot of PET-MAD's zero-point and 300 K vibrations. The sheet is cut from the 2H crystal, as r²SCAN+rVV10 relaxes that. Its edges are the free sheet's in HSE06, each moved as spin–orbit coupling moves r²SCAN's. The code is our DFT code, but for the crystal, the spin–orbit shifts and the glass's ε∞, which are VASP's.", "check_against_measurements": {"summary": "This method failed its check, against 20 barriers for holes by photoemission on MoS₂ and WS₂ of one or more layers. A change of insulator was 1.31 eV off (root mean square), where 0.5 was allowed and predicting no change gives 1.28. The values were 1.0 eV off, and the worst, one each of TiO₂ and ZnO, 2.5 eV. Three changes of channel on silica were 0.95 eV off, against 0.57. Six conduction edges by internal photoemission were from 0.4 eV too low to 1.4 eV too high. These figures are from before hydrogen was tethered to the anions in the melt. The channel's gap, which the barrier for electrons subtracts, is unchecked, as are the density, the permittivity and the bonds.", "properties": {}}, "caveats": ["The barriers rest on the dipoles of the film's faces, which the potential and the assumed amount of hydrogen set, and the standard errors leave that out. The potential feels no long-range field, and nothing keeps a film unpolarised. So a stack's barriers are for the film's middle, between faces whose own can differ by 2 eV. An insulator that is grown on a sheet may meet it quite differently, and its screening of the sheet's gap isn't included.", "A stack has a gap if r²SCAN gives it over 0.3 eV at its one k-point. The others are averaged in, and the mean is unsound if they are the majority.", "By our own rule, a cell is partly crystallised if its cations' strongest Bragg peak is over half a perfect crystal's. Glassy ones have 0.15 to 0.4 of it, and some lie between.", "The hybrid's gaps of these glasses can miss those of real films by about 2 eV either way. Silica's is 9.9 eV against a measured 8.9 (Afanas'ev and Stesmans, 2000).", "The quick quench leaves defects in some films, such as molecules of water, or silicon with under four anions."], "this_stack": {"electron_barrier_ev": 2.979, "hole_barrier_ev": 1.843, "r2scan_gap_at_one_k_point_ev": 1.764}, "mean_of_all_stacks": {"electron_barrier_ev": 3.007, "hole_barrier_ev": 1.815, "percent_with_a_gap": 100.0}, "partly_crystallised": false, "strongest_bragg_peak_of_the_cations": 0.155, "closest_pair_across_without_hydrogen": {"atoms": "Se–O", "angstrom": 3.0}, "hydrogens_on_no_anion": 0, "oxygens_with_two_or_more_hydrogens": 0, "quench_ps": 15.3, "structure_from_learned_potential": {"lattice_angstrom": [[11.424, 0.0, 0.0], [-5.712, 9.894, 0.0], [0.0, 0.0, 23.816]], "sites_fractional": [["W", 0.1466, 0.6535, 0.0765], ["Se", 0.8133, 0.3208, 0.0055], ["Se", 0.8103, 0.3195, 0.1441], ["W", 0.3133, 0.9872, 0.0756], ["Se", 0.9806, 0.6536, 0.0069], ["Se", 0.9782, 0.6535, 0.1462], ["W", 0.1463, 0.1537, 0.0754], ["Se", 0.8128, 0.8196, 0.005], ["Se", 0.8128, 0.8219, 0.1445], ["W", 0.3135, 0.4867, 0.0761], ["Se", 0.9792, 0.1538, 0.0057], ["Se", 0.978, 0.1523, 0.1446], ["W", 0.4799, 0.8204, 0.0757], ["Se", 0.1471, 0.4868, 0.0067], ["Se", 0.1461, 0.4861, 0.1457], ["W", 0.4787, 0.3188, 0.0757], ["Se", 0.146, 0.9865, 0.0055], ["Se", 0.1452, 0.9866, 0.1446], ["W", 0.646, 0.654, 0.0754], ["Se", 0.3137, 0.3208, 0.0061], ["Se", 0.3124, 0.319, 0.1459], ["W", 0.8117, 0.9866, 0.0748], ["Se", 0.4789, 0.6529, 0.0056], ["Se", 0.4801, 0.6541, 0.1457], ["W", 0.6449, 0.1528, 0.0749], ["Se", 0.3128, 0.8192, 0.0063], ["Se", 0.3132, 0.8209, 0.1459], ["W", 0.8124, 0.4871, 0.0757], ["Se", 0.4787, 0.1531, 0.005], ["Se", 0.4796, 0.1531, 0.1457], ["W", 0.9786, 0.82, 0.0756], ["Se", 0.6456, 0.4861, 0.0065], ["Se", 0.645, 0.4859, 0.1449], ["W", 0.9792, 0.3202, 0.0755], ["Se", 0.6452, 0.9862, 0.0049], ["Se", 0.6465, 0.9876, 0.1452], ["N", 0.6479, 0.3546, 0.6828], ["Be", 0.2621, 0.1465, 0.72], ["Be", 0.3472, 0.8063, 0.6853], ["Be", 0.0581, 0.7276, 0.6351], ["N", 0.2303, 0.8376, 0.6314], ["Be", 0.2025, 0.1101, 0.4042], ["O", 0.4089, 0.3842, 0.8386], ["Be", 0.9017, 0.1982, 0.8263], ["O", 0.8333, 0.4347, 0.8678], ["Be", 0.784, 0.1616, 0.3537], ["O", 0.5139, 0.2365, 0.3187], ["Be", 0.7182, 0.8175, 0.4566], ["Be", 0.7941, 0.3776, 0.6605], ["Be", 0.194, 0.9364, 0.4973], ["N", 0.3601, 0.2429, 0.6711], ["O", 0.2248, 0.623, 0.5779], ["O", 0.0855, 0.591, 0.3919], ["N", 0.6978, 0.8962, 0.5164], ["Be", 0.3417, 0.8341, 0.3326], ["N", 0.1553, 0.2186, 0.879], ["O", 0.2682, 0.4968, 0.869], ["N", 0.8796, 0.8656, 0.7339], ["O", 0.3644, 0.2176, 0.4127], ["Be", 0.0689, 0.2042, 0.7394], ["Be", 0.366, 0.9012, 0.4508], ["Be", 0.9658, 0.2647, 0.4938], ["O", 0.321, 0.0191, 0.5386], ["O", 0.9175, 0.4403, 0.7006], ["O", 0.5598, 0.8965, 0.7834], ["N", 0.0029, 0.344, 0.8491], ["Be", 0.0671, 0.6817, 0.3437], ["N", 0.3566, 0.3362, 0.3141], ["Be", 0.396, 0.8824, 0.7926], ["O", 0.3678, 0.4558, 0.7379], ["N", 0.6704, 0.5478, 0.8667], ["Be", 0.8752, 0.9974, 0.7022], ["O", 0.0056, 0.3298, 0.4353], ["Be", 0.2928, 0.9553, 0.2864], ["Be", 0.5527, 0.1179, 0.3062], ["N", 0.5654, 0.2173, 0.4805], ["O", 0.8968, 0.883, 0.5944], ["Be", 0.4539, 0.1544, 0.4321], ["Be", 0.2262, 0.91, 0.3932], ["Be", 0.2349, 0.6119, 0.8616], ["Be", 0.2608, 0.2077, 0.6162], ["Be", 0.5659, 0.5382, 0.4165], ["O", 0.7014, 0.1674, 0.3009], ["O", 0.9415, 0.6704, 0.5909], ["O", 0.7, 0.111, 0.4122], ["Be", 0.3081, 0.3145, 0.4274], ["O", 0.4539, 0.8573, 0.5702], ["Be", 0.04, 0.9094, 0.7567], ["Be", 0.0905, 0.1147, 0.8231], ["N", 0.66, 0.6533, 0.4605], ["O", 0.8341, 0.351, 0.6009], ["Be", 0.0835, 0.7174, 0.8833], ["O", 0.778, 0.1825, 0.5162], ["Be", 0.2432, 0.4765, 0.725], ["O", 0.9453, 0.1012, 0.7973], ["Be", 0.9057, 0.5745, 0.5379], ["Be", 0.6462, 0.3828, 0.3201], ["Be", 0.1986, 0.9873, 0.8539], ["N", 0.6341, 0.4895, 0.3636], ["Be", 0.2126, 0.5667, 0.6365], ["N", 0.9868, 0.9266, 0.2883], ["O", 0.5814, 0.7301, 0.717], ["O", 0.8763, 0.9222, 0.429], ["Be", 0.1388, 0.3518, 0.8712], ["Be", 0.4892, 0.7603, 0.8149], ["Be", 0.6216, 0.2655, 0.7418], ["N", 0.4389, 0.9616, 0.2902], ["Be", 0.9887, 0.4297, 0.3981], ["N", 0.9147, 0.6888, 0.4388], ["Be", 0.9741, 0.8546, 0.4429], ["Be", 0.964, 0.0555, 0.3009], ["Be", 0.8039, 0.955, 0.3812], ["Be", 0.8854, 0.9352, 0.7993], ["Be", 0.2488, 0.9694, 0.5966], ["N", 0.0218, 0.7238, 0.704], ["Be", 0.6708, 0.689, 0.8514], ["N", 0.5886, 0.2926, 0.8089], ["Be", 0.4629, 0.3306, 0.3611], ["Be", 0.6055, 0.9595, 0.4212], ["Be", 0.599, 0.8756, 0.7199], ["Be", 0.0467, 0.6711, 0.4544], ["Be", 0.6882, 0.5014, 0.6841], ["O", 0.9514, 0.3389, 0.2537], ["Be", 0.8012, 0.0547, 0.5139], ["N", 0.7483, 0.6513, 0.6706], ["Be", 0.0181, 0.3873, 0.6937], ["O", 0.4631, 0.0205, 0.8216], ["N", 0.0582, 0.9532, 0.8232], ["Be", 0.9787, 0.4578, 0.8744], ["Be", 0.5111, 0.2831, 0.642], ["O", 0.897, 0.344, 0.3491], ["Be", 0.7617, 0.8415, 0.5614], ["Be", 0.1503, 0.5539, 0.5178], ["Be", 0.4456, 0.6191, 0.6899], ["Be", 0.8175, 0.5609, 0.8713], ["O", 0.5252, 0.2752, 0.5769], ["O", 0.33, 0.1278, 0.8607], ["O", 0.2041, 0.8657, 0.8814], ["N", 0.0656, 0.9547, 0.4973], ["O", 0.2543, 0.582, 0.4671], ["O", 0.1189, 0.9609, 0.3895], ["O", 0.8689, 0.0772, 0.3416], ["Be", 0.0092, 0.3427, 0.312], ["Be", 0.5049, 0.7418, 0.364], ["Be", 0.304, 0.2436, 0.8702], ["Be", 0.6297, 0.351, 0.5235], ["O", 0.0553, 0.3761, 0.5385], ["Be", 0.7735, 0.6104, 0.4729], ["O", 0.1482, 0.2034, 0.424], ["Be", 0.8922, 0.7393, 0.7037], ["O", 0.6836, 0.6831, 0.5727], ["Be", 0.7423, 0.2063, 0.5773], ["O", 0.7377, 0.1594, 0.8377], ["Be", 0.0893, 0.2897, 0.3996], ["O", 0.5018, 0.9011, 0.6775], ["O", 0.1565, 0.0444, 0.6067], ["O", 0.0961, 0.1712, 0.271], ["O", 0.3823, 0.0099, 0.4079], ["O", 0.0218, 0.1103, 0.6846], ["Be", 0.6657, 0.0735, 0.6844], ["Be", 0.6222, 0.5922, 0.315], ["Be", 0.5644, 0.4089, 0.834], ["O", 0.4922, 0.8989, 0.4652], ["N", 0.5009, 0.6285, 0.3214], ["O", 0.7593, 0.419, 0.2778], ["O", 0.0914, 0.5742, 0.7767], ["Be", 0.8172, 0.5708, 0.2792], ["O", 0.2714, 0.0744, 0.2692], ["Be", 0.6036, 0.0545, 0.7915], ["Be", 0.1247, 0.0513, 0.2646], ["O", 0.5267, 0.6659, 0.8441], ["O", 0.9444, 0.7016, 0.8749], ["O", 0.1349, 0.3586, 0.3404], ["O", 0.7522, 0.4963, 0.5174], ["Be", 0.3604, 0.5354, 0.4702], ["O", 0.6454, 0.1448, 0.7362], ["Be", 0.4004, 0.399, 0.6819], ["N", 0.7348, 0.6526, 0.2651], ["Be", 0.46, 0.1484, 0.831], ["N", 0.3972, 0.4706, 0.4168], ["O", 0.6541, 0.0971, 0.6184], ["Be", 0.4084, 0.523, 0.8544], ["Be", 0.5858, 0.6221, 0.5191], ["Be", 0.031, 0.9655, 0.5607], ["Be", 0.8357, 0.7187, 0.6037], ["Be", 0.1321, 0.3457, 0.5843], ["Be", 0.5373, 0.9507, 0.6167], ["Be", 0.4606, 0.1541, 0.5339], ["Be", 0.7227, 0.308, 0.8387], ["Be", 0.001, 0.5823, 0.7293], ["O", 0.9544, 0.1236, 0.5064], ["Be", 0.8364, 0.6239, 0.3803], ["Be", 0.2403, 0.6793, 0.7585], ["O", 0.364, 0.7384, 0.3719], ["Be", 0.723, 0.7524, 0.713], ["O", 0.3358, 0.7253, 0.8194], ["Be", 0.9347, 0.8237, 0.8554], ["O", 0.7441, 0.9961, 0.6992], ["O", 0.1614, 0.9891, 0.7124], ["O", 0.6432, 0.8587, 0.3926], ["N", 0.0959, 0.3562, 0.7399], ["Be", 0.0043, 0.0466, 0.4703], ["O", 0.085, 0.4116, 0.6342], ["O", 0.2028, 0.8242, 0.4574], ["Be", 0.3248, 0.3459, 0.7813], ["O", 0.8009, 0.8253, 0.8454], ["Be", 0.8799, 0.7726, 0.2865], ["Be", 0.6787, 0.1764, 0.4667], ["Be", 0.3774, 0.2182, 0.289], ["Be", 0.3924, 0.4782, 0.3472], ["O", 0.1069, 0.5989, 0.8899], ["Be", 0.1828, 0.8545, 0.7015], ["Be", 0.3026, 0.7779, 0.5861], ["O", 0.2067, 0.2016, 0.7694], ["Be", 0.0785, 0.0207, 0.6643], ["Be", 0.2024, 0.2916, 0.3045], ["Be", 0.6172, 0.6204, 0.6292], ["N", 0.196, 0.8306, 0.3303], ["N", 0.9291, 0.6771, 0.3241], ["Be", 0.9801, 0.3999, 0.5871], ["Be", 0.0587, 0.4233, 0.7898], ["O", 0.2472, 0.3184, 0.5843], ["Be", 0.3842, 0.4638, 0.5821], ["O", 0.2883, 0.8367, 0.7416], ["Be", 0.2405, 0.6353, 0.4097], ["Be", 0.0607, 0.8666, 0.3313], ["O", 0.4316, 0.5391, 0.5269], ["N", 0.4636, 0.5237, 0.64], ["Be", 0.544, 0.8714, 0.5197], ["N", 0.2959, 0.6279, 0.6957], ["O", 0.0264, 0.5775, 0.5063], ["Be", 0.8118, 0.3179, 0.288], ["H", 0.4829, 0.9398, 0.2579], ["H", 0.6939, 0.6629, 0.2292], ["H", 0.4774, 0.6448, 0.2821], ["H", 0.9515, 0.2808, 0.2247], ["H", 0.2927, 0.8869, 0.8934], ["H", 0.713, 0.1192, 0.8747], ["H", 0.632, 0.528, 0.9068], ["H", 0.1034, 0.1641, 0.9131]]}, "structure_after_r2scan": {"lattice_angstrom": [[11.424, 0.0, 0.0], [-5.712, 9.894, 0.0], [0.0, 0.0, 23.816]], "sites_fractional": [["W", 0.1252, 0.6168, 0.0743], ["Se", 0.7918, 0.2845, 0.0039], ["Se", 0.7895, 0.2824, 0.1438], ["W", 0.2921, 0.9514, 0.0737], ["Se", 0.958, 0.6157, 0.0049], ["Se", 0.9583, 0.6182, 0.1447], ["W", 0.125, 0.1178, 0.0737], ["Se", 0.7919, 0.7834, 0.0024], ["Se", 0.7937, 0.7886, 0.1411], ["W", 0.2928, 0.4514, 0.0742], ["Se", 0.9587, 0.1193, 0.0032], ["Se", 0.9564, 0.116, 0.1433], ["W", 0.4591, 0.7841, 0.0735], ["Se", 0.1256, 0.4504, 0.0043], ["Se", 0.1263, 0.451, 0.1444], ["W", 0.4589, 0.2831, 0.075], ["Se", 0.1254, 0.952, 0.0033], ["Se", 0.1245, 0.9503, 0.1435], ["W", 0.6254, 0.6175, 0.0736], ["Se", 0.2948, 0.2853, 0.0048], ["Se", 0.2914, 0.284, 0.1446], ["W", 0.7911, 0.9519, 0.0718], ["Se", 0.4586, 0.6168, 0.0034], ["Se", 0.4599, 0.6183, 0.1442], ["W", 0.6241, 0.1167, 0.0733], ["Se", 0.2915, 0.7833, 0.0041], ["Se", 0.2926, 0.7844, 0.144], ["W", 0.7913, 0.4503, 0.0749], ["Se", 0.4581, 0.1178, 0.0034], ["Se", 0.4589, 0.1163, 0.1446], ["W", 0.959, 0.7844, 0.0731], ["Se", 0.6247, 0.4486, 0.0051], ["Se", 0.6251, 0.4515, 0.145], ["W", 0.9584, 0.2846, 0.0741], ["Se", 0.6234, 0.9507, 0.0022], ["Se", 0.6258, 0.9508, 0.1433], ["N", 0.6521, 0.3562, 0.6846], ["Be", 0.2636, 0.1516, 0.7218], ["Be", 0.3472, 0.8054, 0.6884], ["Be", 0.0601, 0.7354, 0.6377], ["N", 0.2325, 0.8449, 0.6334], ["Be", 0.2333, 0.1618, 0.4012], ["O", 0.4108, 0.3891, 0.8399], ["Be", 0.902, 0.1995, 0.8285], ["O", 0.8344, 0.4386, 0.8725], ["Be", 0.7625, 0.1262, 0.3545], ["O", 0.5156, 0.2461, 0.3139], ["Be", 0.7082, 0.8063, 0.4573], ["Be", 0.7991, 0.3833, 0.6591], ["Be", 0.1876, 0.9418, 0.4971], ["N", 0.3611, 0.2457, 0.6722], ["O", 0.2397, 0.6365, 0.5787], ["O", 0.1013, 0.6161, 0.3954], ["N", 0.6965, 0.8925, 0.5157], ["Be", 0.3473, 0.849, 0.3331], ["N", 0.1552, 0.2219, 0.8799], ["O", 0.2695, 0.4997, 0.871], ["N", 0.8795, 0.8675, 0.7357], ["O", 0.3958, 0.2606, 0.4124], ["Be", 0.0694, 0.2093, 0.7401], ["Be", 0.3735, 0.9247, 0.4543], ["Be", 0.996, 0.2739, 0.4844], ["O", 0.3171, 0.029, 0.5384], ["O", 0.924, 0.4517, 0.6984], ["O", 0.5622, 0.9005, 0.7865], ["N", 0.0036, 0.3482, 0.8489], ["Be", 0.0759, 0.701, 0.3447], ["N", 0.3569, 0.3436, 0.3122], ["Be", 0.3983, 0.8874, 0.794], ["O", 0.3668, 0.4593, 0.7384], ["N", 0.6734, 0.5539, 0.8684], ["Be", 0.8768, 0.999, 0.7045], ["O", 0.0163, 0.3516, 0.4297], ["Be", 0.2975, 0.9692, 0.2843], ["Be", 0.5556, 0.1289, 0.3065], ["N", 0.5714, 0.2254, 0.4827], ["O", 0.89, 0.8834, 0.5982], ["Be", 0.4675, 0.1794, 0.4324], ["Be", 0.2432, 0.9415, 0.3949], ["Be", 0.2372, 0.615, 0.864], ["Be", 0.2627, 0.2085, 0.6165], ["Be", 0.5801, 0.5553, 0.4113], ["O", 0.7065, 0.1789, 0.3083], ["O", 0.9435, 0.6766, 0.5938], ["O", 0.6956, 0.0974, 0.4148], ["Be", 0.3398, 0.3631, 0.4216], ["O", 0.4622, 0.8767, 0.5734], ["Be", 0.0408, 0.9061, 0.7573], ["Be", 0.0914, 0.1185, 0.8237], ["N", 0.6672, 0.6474, 0.4628], ["O", 0.8377, 0.3521, 0.5999], ["Be", 0.0874, 0.7216, 0.8829], ["O", 0.7553, 0.1627, 0.5207], ["Be", 0.2422, 0.4807, 0.726], ["O", 0.9464, 0.1044, 0.7987], ["Be", 0.9153, 0.5824, 0.5407], ["Be", 0.6511, 0.3906, 0.3131], ["Be", 0.2014, 0.9909, 0.8539], ["N", 0.6408, 0.4981, 0.358], ["Be", 0.2193, 0.573, 0.6363], ["N", 0.9952, 0.9323, 0.291], ["O", 0.5808, 0.7325, 0.7191], ["O", 0.8691, 0.903, 0.427], ["Be", 0.1387, 0.3553, 0.8722], ["Be", 0.4909, 0.7645, 0.8178], ["Be", 0.6288, 0.2721, 0.7449], ["N", 0.4427, 0.9733, 0.2888], ["Be", 0.9991, 0.4561, 0.3952], ["N", 0.913, 0.6755, 0.4359], ["Be", 0.9445, 0.8242, 0.4517], ["Be", 0.9612, 0.0535, 0.3025], ["Be", 0.7933, 0.9333, 0.3802], ["Be", 0.8889, 0.9387, 0.8006], ["Be", 0.2485, 0.9748, 0.5973], ["N", 0.0247, 0.7338, 0.7075], ["Be", 0.6742, 0.6958, 0.8538], ["N", 0.5925, 0.2985, 0.8116], ["Be", 0.4763, 0.3454, 0.3553], ["Be", 0.5985, 0.9455, 0.4242], ["Be", 0.5992, 0.879, 0.7222], ["Be", 0.0531, 0.6745, 0.4521], ["Be", 0.6933, 0.5035, 0.6867], ["O", 0.9475, 0.3311, 0.2505], ["Be", 0.7968, 0.0545, 0.5092], ["N", 0.7465, 0.6525, 0.673], ["Be", 0.0223, 0.3957, 0.691], ["O", 0.465, 0.0251, 0.8235], ["N", 0.06, 0.9565, 0.8239], ["Be", 0.9807, 0.4624, 0.8759], ["Be", 0.5139, 0.2857, 0.6439], ["O", 0.9221, 0.3989, 0.3416], ["Be", 0.7565, 0.8386, 0.5629], ["Be", 0.1728, 0.5873, 0.5183], ["Be", 0.4453, 0.6227, 0.6913], ["Be", 0.8202, 0.5658, 0.8751], ["O", 0.5283, 0.2796, 0.5789], ["O", 0.3312, 0.1323, 0.8615], ["O", 0.209, 0.8688, 0.8796], ["N", 0.0454, 0.9365, 0.5003], ["O", 0.2686, 0.6038, 0.4681], ["O", 0.157, 0.0152, 0.3874], ["O", 0.8513, 0.0562, 0.3407], ["Be", 0.0225, 0.3794, 0.3069], ["Be", 0.4968, 0.7252, 0.3638], ["Be", 0.3044, 0.2475, 0.871], ["Be", 0.6382, 0.354, 0.5268], ["O", 0.0529, 0.3619, 0.5373], ["Be", 0.775, 0.5981, 0.4724], ["O", 0.1854, 0.2593, 0.4207], ["Be", 0.8913, 0.7428, 0.7054], ["O", 0.6823, 0.6795, 0.5745], ["Be", 0.7413, 0.2037, 0.5802], ["O", 0.7385, 0.1614, 0.8431], ["Be", 0.1144, 0.3293, 0.3945], ["O", 0.4997, 0.9001, 0.6809], ["O", 0.1522, 0.0446, 0.6079], ["O", 0.0903, 0.1752, 0.2722], ["O", 0.3979, 0.034, 0.4099], ["O", 0.0216, 0.1129, 0.6863], ["Be", 0.6825, 0.0883, 0.6901], ["Be", 0.6345, 0.6051, 0.3082], ["Be", 0.5671, 0.4146, 0.8359], ["O", 0.4868, 0.899, 0.468], ["N", 0.5121, 0.6419, 0.3108], ["O", 0.7562, 0.4168, 0.2686], ["O", 0.0901, 0.5785, 0.7783], ["Be", 0.8252, 0.5708, 0.2735], ["O", 0.2727, 0.0848, 0.2634], ["Be", 0.6078, 0.0586, 0.7961], ["Be", 0.1254, 0.0606, 0.2638], ["O", 0.5287, 0.6707, 0.8474], ["O", 0.9477, 0.7068, 0.8773], ["O", 0.1461, 0.3845, 0.3333], ["O", 0.7626, 0.4975, 0.5207], ["Be", 0.3757, 0.5593, 0.4679], ["O", 0.6564, 0.1532, 0.742], ["Be", 0.3974, 0.4022, 0.6816], ["N", 0.7518, 0.6633, 0.2612], ["Be", 0.4623, 0.1536, 0.8328], ["N", 0.4192, 0.5196, 0.4081], ["O", 0.6602, 0.1066, 0.6265], ["Be", 0.4102, 0.527, 0.8568], ["Be", 0.5893, 0.6149, 0.5201], ["Be", 0.0235, 0.9586, 0.5643], ["Be", 0.8331, 0.7195, 0.6062], ["Be", 0.1347, 0.3462, 0.584], ["Be", 0.542, 0.9617, 0.6227], ["Be", 0.4614, 0.1617, 0.5344], ["Be", 0.7249, 0.311, 0.8431], ["Be", 0.0029, 0.5893, 0.7305], ["O", 0.9464, 0.1216, 0.4911], ["Be", 0.8363, 0.6134, 0.375], ["Be", 0.2392, 0.683, 0.7614], ["O", 0.3692, 0.7479, 0.3686], ["Be", 0.7223, 0.7552, 0.7148], ["O", 0.337, 0.7282, 0.8214], ["Be", 0.9376, 0.8288, 0.8576], ["O", 0.7462, 0.9986, 0.7028], ["O", 0.164, 0.995, 0.7141], ["O", 0.6356, 0.8426, 0.3964], ["N", 0.0938, 0.3602, 0.739], ["Be", 0.9787, 0.0167, 0.4695], ["O", 0.0906, 0.4201, 0.6317], ["O", 0.2098, 0.8448, 0.456], ["Be", 0.3267, 0.3513, 0.7824], ["O", 0.8044, 0.8316, 0.8478], ["Be", 0.8993, 0.7731, 0.2884], ["Be", 0.6724, 0.168, 0.4692], ["Be", 0.3774, 0.2265, 0.2858], ["Be", 0.4025, 0.4956, 0.3379], ["O", 0.1093, 0.6026, 0.8917], ["Be", 0.1877, 0.8631, 0.7032], ["Be", 0.311, 0.7915, 0.5888], ["O", 0.2078, 0.2078, 0.7706], ["Be", 0.081, 0.026, 0.6666], ["Be", 0.2024, 0.3024, 0.3014], ["Be", 0.6143, 0.6189, 0.631], ["N", 0.2037, 0.8545, 0.3328], ["N", 0.9325, 0.6641, 0.3203], ["Be", 0.9818, 0.3975, 0.583], ["Be", 0.0558, 0.4265, 0.7894], ["O", 0.2498, 0.3187, 0.5846], ["Be", 0.385, 0.4653, 0.5809], ["O", 0.2888, 0.8401, 0.7441], ["Be", 0.2533, 0.6562, 0.4103], ["Be", 0.0944, 0.9174, 0.3354], ["O", 0.4331, 0.5352, 0.5242], ["N", 0.4585, 0.528, 0.6399], ["Be", 0.5462, 0.8791, 0.5224], ["N", 0.2952, 0.6319, 0.6978], ["O", 0.0404, 0.5929, 0.5093], ["Be", 0.8181, 0.3275, 0.2897], ["H", 0.4886, 0.9478, 0.2585], ["H", 0.7182, 0.6904, 0.2274], ["H", 0.4974, 0.6684, 0.2719], ["H", 0.9481, 0.2534, 0.2353], ["H", 0.2996, 0.8903, 0.8891], ["H", 0.7168, 0.1229, 0.8805], ["H", 0.6313, 0.5341, 0.9078], ["H", 0.1027, 0.1644, 0.9133]]}, "definitions": "The barrier for holes is the channel's valence edge less the insulator's, and that for electrons is the insulator's conduction edge less the channel's. By our own rule, the glass's valence edge passes over one filled level for every 20 anions, which in oxides usually puts it 0.2 to 0.7 eV under the highest, and with nitrogen can put it further. Its conduction edge passes over up to as many empty levels that are spread over fewer than ten atoms.", "run_times": ["r²SCAN and HSE06 on the channel in our DFT code, 2 runs (3 to 12 atoms): 24 to 45 s each on 16 vCPUs (AMD EPYC, Intel Xeon).", "melt, quench and vibrations of the glass with PET-MAD, 6 runs (161 atoms): 1,662 to 3,516 s each on 4 vCPUs (AMD EPYC, Intel Xeon).", "r²SCAN relaxation of the glass in our DFT code, 6 runs (161 atoms): 75 to 212 s each on 16 vCPUs (AMD EPYC).", "levels of the glass in our DFT code, once with HSE06 and twice with dielectric-dependent PBE0, 6 runs (161 atoms): 147 to 275 s each on 16 vCPUs (AMD EPYC).", "melt and quench of the film with PET-MAD, 16 runs (204 atoms): 2,471 to 4,709 s each on 4 vCPUs (AMD EPYC, Intel Xeon).", "relaxation of the sheet on the film with PET-MAD and D3, 16 runs (240 atoms): 630 to 1,949 s each on 4 vCPUs (AMD EPYC, Intel Xeon).", "r²SCAN+rVV10 relaxation of the stack in our DFT code, 16 runs (240 atoms): 73 to 220 s each on 16 vCPUs (AMD EPYC, Intel Xeon)."]}